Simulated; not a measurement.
{"formula": "MgZn7Se8", "space_group": "F-43m", "property": "barrier to an ion's migration", "of": {"ion": "Mg", "charge": 2, "mechanism": "vacancy", "path": "the easiest"}, "method": {"name": "HSE06 in a supercell, on paths from nudged elastic bands in the learned potential PET-MAD", "program": "The DFT code, with UPET 0.3.1 and ASE 3.30 for the paths", "known_error": "In our tests on 21 barriers of charged defects in insulators, nearly all of them vacancies, HSE06 missed the measured one by 0.16 eV on average and was too low in 17, where r²SCAN missed by 0.13 eV."}, "notes": ["The barrier is the least energy, above the lowest form of one isolated vacancy, at which the hops that were found join into an endless path. The energy to make the vacancy, its binding to other defects, and zero-point motion are left out.", "The supercell has 64 atoms and repeats every 11.4 Å, with the crystal's lattice held. The vacancy is made by removing Mg²⁺, against a uniform background charge, so no polaron goes with it. The lattice is r²SCAN's, and HSE06's own could give another barrier. The potential has no notion of charge, so its own energies may be those of another charge.", "The potential's own values and the size corrections come from structures that the learned potential PET-MAD relaxed and DFT didn't. The potential was trained on r²SCAN, and has no notion of charge.", "Each energy has its own size correction, for the strain between the defect and its periodic copies, which the potential finds in a cell of 256 atoms. By a sum over point charges, the charge's interaction with its copies makes the barrier too high by about 1.6 eV divided by the static permittivity, which wasn't calculated.", "HSE06 samples the supercell's whole zone with one special k-point.", "The search follows a limited number of forms and hops, and can miss a lower path.", "Fixed settings of the search for hops, unless a run says otherwise: BFGS relaxes the defect's forms to 0.015 eV/Å or for 150 steps, whichever comes first. A band starts with 5 to 9 images between its ends, and has springs of 1 eV/Å² and the improved tangent. FIRE moves it to 0.3 eV/Å or for 25 steps, and then, with its top image climbing and looser limits for the others, to 0.04 eV/Å or for 80 steps. A band that passes a resting place is split there. A top image that hasn't settled is then moved on its own, by BFGS. A hop is given up if its ends relax to other places, if over 0.12 eV/Å is left on its top image, or if an atom jumps over 2.2 Å between images. In a larger cell BFGS relaxes each form and saddle to 0.01 eV/Å or for 110 steps, with a saddle kept from moving along its band. Any band still running 120 minutes into the search is stopped, and so is any relaxation at 180 minutes.", "Fixed settings of DFT's correction of a hop: it takes up to 10 quasi-Newton steps, which start from the potential's force constants and move no atom over 0.2 Å. They end once the next is predicted to change the energy by under 0.02 eV, or 0.06 after the last that is allowed, and that change is added. A saddle whose first forces reach 0.15 eV/Å (rms) is also tested by a step off it, if any step is left. HSE06 takes its own such steps after the semilocal functional's, from that one's geometry and force constants wherever it has settled the cell.", "The remaining notes are on the crystal's structure and ground state.", "The gap in r²SCAN is typically 20 to 30% too narrow, by our tests."], "caution": "Some of these results are doubtful; see the notes after them.", "values": {"barrier_by_its_own_sites_alone_eV": 2.12, "path_crosses_the_crystal": "in all three directions", "hops_calculated_in_DFT": [{"between": "two Mg sites", "length_Å": 8.06, "direction": "along ⟨110⟩", "saddle_above_the_lowest_form_eV": 2.12}], "neighbours_of_the_moving_ion": {"at_the_limiting_saddle": "3 Se at 2.52 Å and 3 Zn at 3.25 to 3.29 Å", "nearest_other_atom_there": "Se at 3.47 Å", "nearest_Se_there_had_they_not_moved": "2.27 to 2.43 Å", "nearest_Se_when_it_is_on_its_lattice_site": "4 at 2.53 Å"}, "size_correction_in_the_barrier_eV": -0.09, "by_the_learned_potential_alone": {"barrier_by_its_own_sites_alone_eV": 2.11, "energies_along_the_limiting_hop_without_size_correction_eV": [0.0, 0.38, 1.35, 1.98, 2.2, 1.87, 2.19, 1.99, 1.4, 0.37, 0.0], "limiting_hop_bows_by_Å": 0.9}}, "structure": {"cell": {"a": 11.402}, "sites": [["Mg", "4a", 0, 0, 0], ["Zn", "4b", 0.5, 0.5, 0.5], ["Zn", "24g", 0, 0.25, 0.25], ["Se", "16e", 0.128, 0.128, 0.128], ["Se", "16e", 0.6251, 0.6251, 0.6251]], "relaxed_in": "r²SCAN", "starting_structure": "an ordered model of a disordered alloy, made by putting other elements into a structure from the Materials Project or the Crystallography Open Database and relaxing it with the learned potential PET-OMat"}, "ground_state": {"method": "r²SCAN", "program": "dft", "energy_above_hull_meV_per_atom": 9, "magnetic_order": "none"}, "notes_on_the_results": {"notes": ["Only hops between Mg's own sites were tried, and the limiting one is 8.06 Å long, while Zn has like sites 4.03 Å from them. A path by way of those is probably lower, so this needn't be Mg's real barrier. In three zinc-blende alloys, an ion's barrier by such long hops was 1.7 to 2.3 times that by short ones, at a composition where it had most of the sites.", "For the vacancy, DFT's energy is that of a structure which the potential relaxed and DFT didn't, since DFT's forces on it were already small. The search tries no hop longer than 8.9 Å, and the 2.12 eV hop is nearly that long, so it may have missed a lower path.", "In the potential, and before any correction for the cell's size, the limiting hop has a resting place on the way, 0.33 eV below the saddle.", "For comparison, r²SCAN by the DFT code puts the limiting saddle 2.08 eV above the same form of the vacancy, with the same correction for the cell's size, where HSE06 has 2.12. The semilocal functional's forces were already small for the vacancy and the saddle, which it left as the potential had relaxed them.", "On the vacancy as the potential had relaxed it, HSE06 found forces of 0.07 eV/Å (rms), so small that the gain from relaxing was only estimated. On the saddle as the potential had relaxed it, HSE06 found forces of 0.08 eV/Å (rms), and took 1 step, which moved atoms by up to 0.07 Å.", "In the supercell the potential has 2.20 eV for the saddle that limits its own easiest path, and on the same structures, with no atom moved, a second potential, PET-OMat, has 1.96 eV."]}, "run_times": {"this_property": ["HSE06 single point, 4 runs: from 19 s (16 atoms, 16 k-points) to 91 s (63 atoms, 1 k-point, charged cell) on 16 vCPUs (AMD EPYC), summing to 4.7 min.", "r²SCAN single point, 3 runs: from 7 s (16 atoms, 16 k-points) to 30 s (63 atoms, 1 k-point, charged cell) on 4 vCPUs (AMD EPYC), summing to 66 s.", "The learned potential PET-MAD, relaxations and nudged elastic bands for a vacancy's hops (63 atoms, at least 1 path, minima and saddles relaxed again with 255 atoms): 5.2 min on 16 vCPUs (Intel Xeon).", "The learned potential PET-MAD, finite-difference Hessian to precondition DFT's steps, 2 runs (63 atoms): 41 to 42 s each on 4 vCPUs.", "Together these used 2.8 vCPU-hours."]}}